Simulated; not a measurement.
{"formula": "Fe2PtAl3", "space_group": "P4/mmm", "property": "magnetic moments under pressure", "method": {"name": "r²SCAN, from cells of slightly less and more volume with the shape and atoms relaxed, at 0 K", "program": "dft", "known_error": "In our tests of r²SCAN on three strongly magnetic metals, the net moment's fall with pressure was within 12% of the measured one in two of them, but three times too small in YFe₂, and in 29 crystals whose d ln m/d ln V was 1 or more, another meta-GGA found no magnetic order in half, and typically differed by a factor of two in the rest."}, "notes": ["The values leave out spin–orbit coupling.", "The remaining notes are on the crystal's structure and ground state.", "r²SCAN puts the magnetic metals Cr, Fe and Co too low in energy beside many of their compounds, so one that has been made can seem unstable, most of all where that element is among its competing phases.", "r²SCAN can give a metal moments that are too large, or that the real one lacks, and can choose the wrong order."], "caution": "Some of these results are doubtful; see the notes after them.", "values": {"log_moment_slope_with_log_volume": null, "hydrostatic_bulk_modulus_GPa": null}, "structure": {"cell": {"a": 2.985, "c": 8.696}, "sites": [["Fe", "2g", 0, 0, 0.3435], ["Pt", "1a", 0, 0, 0], ["Al", "1d", 0.5, 0.5, 0.5], ["Al", "2h", 0.5, 0.5, 0.1838]], "relaxed_in": "r²SCAN", "starting_structure": "a calculated one from the Alexandria database"}, "ground_state": {"method": "r²SCAN", "program": "dft", "energy_above_hull_meV_per_atom": 132, "magnetic_order": "antiferromagnetic"}, "notes_on_the_results": {"notes": ["Those differ slightly, which adds to the error of any difference between the runs, and can by itself fail a check.", "Under pressure the cell's shape doesn't follow smoothly, so the numbers that follow may be far off, and don't count as results. With 2% less and more volume (steps of 0.02 in ln V), and the shape and atoms relaxed, in the same magnetic order, the pressure changes by +2.46 and −2.03 GPa, which is a bulk modulus of 112 GPa. Each 1% of volume changes a by 0.56% and c by −0.12%. The integral of the spin density's size, which is 0.72 μB per atom, changes by −7.47% when squeezed and by +7.05% when stretched, so d ln m/d ln V is 3.63.", "Its elastic constants didn't settle whether the structure is mechanically stable, and these results are for it with its symmetry kept."]}, "run_times": {"this_property": ["r²SCAN relaxation in a fixed cell, 5 runs (12 atoms, 576 k-points, spin-polarised): from 39 s (3 steps) to 81 s (5 steps) on 16 vCPUs (AMD EPYC), summing to 4.4 min.", "r²SCAN relaxation in a fixed cell, 3 runs (12 atoms, 576 k-points, spin-polarised): from 14 s (2 steps) to 22 s (3 steps) on 16 vCPUs (AMD EPYC), summing to 51 s.", "Together these used 84 vCPU-minutes."]}}